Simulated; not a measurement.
{"formula": "BaAgIn3", "space_group": "I4mm", "property": "Bader charges", "method": {"name": "r²SCAN, with Bader's analysis of the density", "program": "our DFT code", "known_error": "In our tests on over 100 crystals, our DFT code's and VASP's mean charges of an element differed by 0.01 e in the median, and by about 0.3 e at most, in perchlorates, where our DFT code's match a calculation with all the electrons."}, "notes": ["Sites are numbered by element in the order of the structure's list, and are given only where an element's atoms differ by 0.05 e or more.", "A Bader charge is not an oxidation state: in a salt it's usually smaller, and in an alloy it also counts how the atoms share the space.", "Our own script averages the atoms' charges, and gives any maximum of the density on a bond between two like atoms of a non-metal or metalloid to those atoms.", "Electrons between the atoms, as in an electride, count as an atom's unless the density has a maximum there."], "structure": {"cell": {"a": 4.81, "c": 12.221}, "sites": [["Ba", "2a", 0, 0, 0], ["Ag", "2a", 0, 0, 0.3822], ["In", "2a", 0, 0, 0.6091], ["In", "4b", 0, 0.5, 0.257]], "relaxed_in": "r²SCAN", "starting_structure": "a calculated one from the Open Quantum Materials Database"}, "values": {"mean_charges_e": {"Ba": 1.26, "Ag": -0.66, "In": -0.2}, "charges_of_unlike_sites_e": {"In1": -0.39, "In2": -0.1}, "mean_basin_volumes_Å3": {"Ba": 29.0, "Ag": 26.5, "In": 28.6}}, "ground_state": {"method": "r²SCAN", "program": "our DFT code", "energy_above_hull_meV_per_atom": 0, "magnetic_order": "none"}, "run_times": {"this_property": ["Our DFT code, r²SCAN single point with Bader charges (5 atoms, 600 k-points): 17 s on 4 vCPUs (AMD EPYC)."]}}